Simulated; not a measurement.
{"defect": "interstitial H", "place": "0.6 Å into the Si from interface 4, the lower (001) face of Si under SiO₂", "stack": "HfO₂/SiO₂ on Si(001) (model 2)", "series": ["an interstitial at one place by the interface (at atom O236) in a stack of HfO₂/SiO₂ on Si(001) (model 2), by its element"], "model": "The clean cell has 289 atoms and is 10.9 × 10.9 Å in the plane. It repeats 16 Å of Si, 6 Å of amorphous SiO₂, 11 Å of amorphous HfO₂ and 6 Å of amorphous SiO₂, with no vacuum. The cell is a periodic stack of 16 Å of Si(001), at its own r²SCAN lattice in the plane, and 11 Å of amorphous HfO₂, of about 9.3 g/cm³, with 6 Å of amorphous SiO₂ between them on each side. The channel's two faces have 24 Si–O and 4 Si–H bonds, and 2 Si–Si between their own atoms. The film has just enough oxygen to close every shell. The learned potentials NEP89 and PET-MAD melted the film and cooled it over about 160 ps, with restraints that kept the faces' chosen bonds, the layers and a small dipole, and kept it from crystallising. It was chosen from several such quenches for a clean gap and a weak field in the channel, in r²SCAN. r²SCAN made and undid 48 defects in it, to let it settle, and relaxed its atoms and its period. A real interface has many local structures, and this is only one model. The disorder of so small a cell leaves a built-in field of about 0.6 V/nm in the film, in HSE06, which shifts its levels with depth.", "method": "Plane-wave PAW DFT in our DFT code, with waves that fade out about a cutoff of 510 eV and end at 561, the one k-point (¼, ¼, ¼) and 0.01 eV of Gaussian smearing. The meta-GGA r²SCAN and the screened hybrid HSE06 each relaxed all the atoms, at a fixed lattice. The learned potential PET-MAD, which knows no charge, relaxed 70 starts near this site and proposed 22 forms. Rough neutral single points, and then the relaxed states' orbitals, suggested which charges could be stable with the Fermi level between about -1.6 and 2.7 eV on HSE06's scale below. No charge past ±4 was tried, nor past ±2 in a cell that differs from the clean one only by an O atom or an added H. r²SCAN relaxed the likeliest forms, and some that were built by rule, with the charge +1, 0 or −1. In each charge that it held, it also relaxed any new form among the lowest two that another learned potential found from those forms and 32 or more distortions. That search had two rounds, whose starts and forms are counted together, repeats included. The second had more and other distortions, and handed up to twice as many forms to r²SCAN. HSE06 relaxed the lowest of them and further starts, with the charge +1, 0 or −1. Each charge's lowest state was then solved again, in every functional, with a free spin and a search for lower electronic states. A charge counts only if it stays at the defect. Its periodic images are removed by this study's own solution of Komsa and Pasquarello's model, with a Gaussian charge and a fitted dipole between layers of calculated permittivity, lined up at the far atoms. As a check, HSE06 relaxed each state again in a cell of twice the area, without that search. A layer's band edges are calculated apart, in the same functional on a k-mesh, and lined up by the potential at its inner atoms. They are the bulk material's, and lack a thin layer's confinement, though a monolayer's are those of the lone sheet. A crystal's have r²SCAN's shift from spin–orbit coupling, which nothing else has, and a glass's lie in the tails of its bands. No energy has vibrations or temperature.", "known_errors": "Against 10 measured levels of dangling bonds at Si and SiC under SiO₂, HSE06 was 0.58 eV off on average (28% of the gap). That failed our check, as it did no better between like cases than predicting no change. On Si its +1/0 levels were on average 0.31 eV too low (28%), and its 0/−1 levels 0.13 eV too high (12%). On SiC those of a C adatom over a second-layer C, which may not be the measured centre, were 2.01 eV too high (62%). Against 46 measured levels of main-group defects in bulk crystals, placed in the middle of such stacks' channels, HSE06 gave a value for 43, and was 0.13 eV off on average (7% of the gap). That missed our marks, but beat predicting no change between like cases. Against 24 measured levels of transition metals placed likewise, HSE06 was 0.18 eV off on average (13% of the gap). That passed our check. Against 9 measured levels in insulators, which are less surely assigned, HSE06 gave a value for 7, and was 0.54 eV off on average (8% of the insulator's calculated gap), mostly too low. That missed our marks, but beat predicting no change between like cases. Against 36 measured valence offsets at insulators, HSE06 was 0.73 eV off on average (36% of their size), mostly too low. That missed our marks, but beat predicting no change between like cases. HSE06's isotropic hyperfine couplings were a median of 22% from 9 measured ones. That missed our marks, but beat predicting no change between like cases. This stack's HSE06 barrier for holes from Si into amorphous SiO₂, as a mean over its interfaces, is 0.63 eV (14%) under the median of 4 laboratories' measurements. This stack's HSE06 barrier for holes from amorphous HfO₂ into amorphous SiO₂, as a mean over its interfaces, is 0.32 eV (32%) under the median of 2 laboratories' measurements. This stack's HSE06 barrier for electrons from the valence edge of Si into amorphous SiO₂, as a mean over its interfaces, is 0.60 eV (14%) under the median of 2 laboratories' measurements. A 4×4 k-mesh moved r²SCAN's formation energies of seven defects by up to 0.03 eV (about 1%) in a stack on Si that is 12 Å wide, and a Si vacancy's by 0.18 eV (about 5%) in one of 11 Å. The search for forms had one round unless the method says two, and it can miss a lower one, above all in a glass. After one round, a harder search put some charge over 0.1 eV lower in r²SCAN in 18 of 70 random defects, by 0.55 eV on average (19% of those formation energies) and up to 1.3. After two, a third round did so in 8 of 50 others, by 0.47 eV on average (23% of those formation energies) and up to 1.0. A state with fewer than two unpaired electrons had our DFT code's light search for lower electronic states, and its standard one lowered none of 180 such states. In 139 defects, VASP's r²SCAN levels on the same structures differed by 0.02 eV on average (0.8% of the first layer's HSE06 gap).", "notes": ["In charge +1 it lies 1.5 Å into the amorphous SiO₂ from interface 3, the second interface of SiO₂ with HfO₂.", "In charge −1 it lies 0.9 Å into the amorphous SiO₂ from interface 3, the second interface of SiO₂ with HfO₂.", "At a level outside the gap of Si, one of the two charges would in time give its carrier to those bands. It stays at the defect here, since this thin cell's gap is wider or its own atoms hold it.", "In the cell of twice the area, the stack rearranged far from the defect in charge −1, so that gives no check."], "conventions": "Edges, levels and orbitals count from each functional's own valence edge of Si, where that layer comes nearest to the defect. A formation energy has the Fermi level there, and exchanges atoms with H₂ molecules. Atoms keep their numbers in the clean stack. The near atoms' places count from the defect's centre, with z across the layers. Each is at its periodic image nearest that, so a bond may cross the cell's edge. An IAO charge is an atom's charge in our DFT code's intrinsic atomic orbitals. A distortion includes any shift of whole layers against each other, which so small a cell can exaggerate.", "band_edges_eV": {"HSE06": {"Si": {"valence": 0.0, "conduction": 1.13}, "amorphous HfO₂": {"valence": -2.74, "conduction": 2.82}, "amorphous SiO₂": {"valence": -3.71, "conduction": 3.76}}, "HISS": {"Si": {"valence": 0.0, "conduction": 1.41}, "amorphous HfO₂": {"valence": -3.12, "conduction": 3.24}, "amorphous SiO₂": {"valence": -4.21, "conduction": 4.34}}, "TASK": {"Si": {"valence": 0.0, "conduction": 1.0}, "amorphous HfO₂": {"valence": -2.5, "conduction": 2.81}, "amorphous SiO₂": {"valence": -3.48, "conduction": 5.02}}, "r²SCAN": {"Si": {"valence": 0.0, "conduction": 0.76}, "amorphous HfO₂": {"valence": -2.27, "conduction": 2.18}, "amorphous SiO₂": {"valence": -3.13, "conduction": 3.24}}, "G₀W₀ from HSE06, in the bulk crystal, on HSE06's scale, with no like correction to the defect's levels": {"known_error": "G₀W₀'s edges aren't shown to be better than the hybrids'. It has no vertex terms or vibrations, its gap of Si is 1.41 eV, or 26% over the 1.12 measured at room temperature, and a start from r²SCAN made seven crystals' gaps 6 to 15% narrower.", "Si": {"valence": -0.55, "conduction": 0.86}}}, "lowest held charges as the Fermi level rises through the gap of Si": {"HSE06": ["+1", "−1"], "HISS": ["+1", "−1"], "TASK": ["+1", "−1"], "r²SCAN": ["+1", "−1"]}, "charge_transition_levels": [{"charges": "+1/0", "eV": {"HSE06": 1.83, "HISS": 2.1, "TASK": 1.43, "r²SCAN": 1.36}, "against Si": {"over the conduction edge": ["HSE06", "HISS", "TASK", "r²SCAN"]}, "in_HSE06": {"both_charges_can_be_the_lowest": false, "mass_weighted_distortion_angstrom_root_u": 9.4, "note": "The two charges differ in their bonds, so the distortion and any relaxation energy include that rebonding, which may have a barrier.", "from the edges of Si, eV": {"over_valence": 1.83, "under_conduction": -0.7}, "from the edges of amorphous HfO₂, eV": {"over_valence": 4.57, "under_conduction": 0.99}, "from the edges of amorphous SiO₂, eV": {"over_valence": 5.54, "under_conduction": 1.93}, "at the fixed atoms of charge 0": {"vertical_level_eV": -0.12, "relaxation_energy_eV": 1.95}, "eV in a cell of twice the area": 1.78}}, {"charges": "+1/−1", "eV": {"HSE06": 1.02, "HISS": 1.25, "TASK": 0.58, "r²SCAN": 0.65}, "against Si": {"in the gap": ["HSE06", "HISS", "TASK", "r²SCAN"]}, "in_HSE06": {"both_charges_can_be_the_lowest": true, "note": "The two charges differ in their bonds, so the distortion and any relaxation energy include that rebonding, which may have a barrier.", "from the edges of Si, eV": {"over_valence": 1.02, "under_conduction": 0.1}, "from the edges of amorphous HfO₂, eV": {"over_valence": 3.76, "under_conduction": 1.79}, "from the edges of amorphous SiO₂, eV": {"over_valence": 4.74, "under_conduction": 2.74}}}, {"charges": "0/−1", "eV": {"HSE06": 0.22, "HISS": 0.4, "TASK": -0.27, "r²SCAN": -0.05}, "against Si": {"in the gap": ["HSE06", "HISS"], "under the valence edge": ["TASK", "r²SCAN"]}, "in_HSE06": {"both_charges_can_be_the_lowest": false, "note": "The two charges differ in their bonds, so the distortion and any relaxation energy include that rebonding, which may have a barrier.", "from the edges of Si, eV": {"over_valence": 0.22, "under_conduction": 0.91}, "from the edges of amorphous HfO₂, eV": {"over_valence": 2.96, "under_conduction": 2.6}, "from the edges of amorphous SiO₂, eV": {"over_valence": 3.93, "under_conduction": 3.54}, "at the fixed atoms of charge 0": {"vertical_level_eV": 0.9, "relaxation_energy_eV": 0.68}}}], "U = E(q+1) + E(q−1) − 2E(q), in eV, by q": {"0": {"HSE06": -1.61, "HISS": -1.7, "TASK": -1.7, "r²SCAN": -1.41}}, "charge_states": [{"charge": "+1", "formation_energy_eV": {"HSE06": -0.29, "HISS": -0.48, "r²SCAN": 0.07}, "in_HSE06": {"net_spin_moment_mu_B": 0, "atoms": [{"atom": "H290", "bonds_angstrom": {"O236": 0.969}, "iao_charge": 0.43}], "new_bonds_angstrom": {"O236–H290": 0.97}, "largest_move_of_a_host_atom_angstrom": {"within 5 Å": 0.63, "beyond": 0.44}, "included_correction_for_periodic_images_eV": -0.09, "near_atoms_angstrom": {"Si13": [0.38, 1.33, 1.11], "Si5": [2.27, 0.43, -0.1], "H114": [-0.61, -2.3, -1.22], "Si18": [-0.99, 0.01, 2.56], "O110": [-2.41, 1.38, -0.4], "O115": [2.29, -0.19, -1.67], "Si2": [-1.33, 2.51, 0.05], "Si10": [-2.41, -1.36, 1.29], "Si4": [-1.24, -2.89, -0.01], "Si1": [-3.5, 0.24, 0.0], "Si14": [3.01, -1.33, 1.29], "O112": [-0.86, 3.23, -1.33], "Si23": [1.62, -2.65, 2.64], "Si21": [1.62, 2.72, 2.57], "Si29": [0.27, -1.33, 4.01], "O111": [-3.97, -0.39, -1.45], "H290": [0.38, 1.02, -5.5], "O236": [0.14, 0.68, -6.37]}}, "change of HSE06's formation energy in a cell of twice the area, eV": 0.04, "higher_forms_without_the_electronic_search": {"r²SCAN": [{"eV_higher": 0.25, "net_spin_moment_mu_B": 0, "new_bonds_angstrom": {"O256–H290": 0.97}}, {"eV_higher": 0.58, "net_spin_moment_mu_B": 0, "new_bonds_angstrom": {"Si5–H290": 1.64, "Si13–H290": 1.69}, "broken_bonds_angstrom": {"Si5–Si13": 3.09}}, {"eV_higher": 0.98, "net_spin_moment_mu_B": 0, "new_bonds_angstrom": {"Hf161–O186": 2.66, "O167–H290": 0.97}}, {"eV_higher": 1.49, "net_spin_moment_mu_B": 0, "new_bonds_angstrom": {"O272–H290": 0.97}, "broken_bonds_angstrom": {"Hf183–O272": 3.36, "Hf213–O262": 3.25}}]}}, {"charge": "0", "formation_energy_eV": {"HSE06": 1.53, "HISS": 1.62, "r²SCAN": 1.43}, "in_HSE06": {"net_spin_moment_mu_B": 1, "atoms": [{"atom": "H290", "bonds_angstrom": {"Si13": 1.568}, "iao_charge": -0.08}], "new_bonds_angstrom": {"Si13–H290": 1.57}, "largest_move_of_a_host_atom_angstrom": {"within 5 Å": 0.21, "beyond": 0.14}, "hirshfeld_spins": {"Si5": 0.18, "Si21": 0.17, "H290": 0.14, "Si13": 0.11}, "hyperfine_couplings_MHz": [{"atom": "H290", "isotope": "H-1", "isotropic": 373.6, "principal_values": [371.8, 372.4, 376.8]}, {"atom": "Si21", "isotope": "Si-29", "isotropic": -206.1, "principal_values": [-256.4, -181.4, -180.6]}, {"atom": "Si5", "isotope": "Si-29", "isotropic": -151.4, "principal_values": [-208.5, -123.8, -121.8]}, {"atom": "Si18", "isotope": "Si-29", "isotropic": -87.2, "principal_values": [-100.2, -80.8, -80.4]}], "localised_orbitals": [{"eV": 0.87, "spin": "down", "filling": 0.0, "share_on_the_near_atoms": 0.64, "largest_shares": {"Si5": 0.15, "Si21": 0.14, "H290": 0.14, "Si13": 0.08}}], "included_correction_for_periodic_images_eV": 0.0, "near_atoms_angstrom": {"H290": [0.0, 0.0, 0.0], "Si13": [0.3, 1.19, 0.98], "Si5": [2.42, 0.5, -0.14], "H114": [-0.63, -2.29, -1.24], "Si18": [-1.04, 0.04, 2.61], "Si2": [-1.35, 2.54, 0.04], "O110": [-2.48, 1.46, -0.42], "O115": [2.38, -0.14, -1.68], "Si10": [-2.41, -1.32, 1.29], "Si4": [-1.24, -2.86, -0.02], "Si1": [-3.5, 0.26, -0.03], "Si14": [3.03, -1.29, 1.28], "O112": [-0.86, 3.28, -1.31], "Si21": [1.61, 2.69, 2.52], "Si23": [1.61, -2.61, 2.62], "O111": [-3.94, -0.4, -1.46], "Si29": [0.26, -1.31, 4.01]}}, "change of HSE06's formation energy in a cell of twice the area, eV": 0.0}, {"charge": "−1", "formation_energy_eV": {"HSE06": 1.75, "HISS": 2.01, "r²SCAN": 1.37}, "in_HSE06": {"net_spin_moment_mu_B": 0, "atoms": [{"atom": "H290", "bonds_angstrom": {"Si130": 1.465, "Hf198": 2.363}, "bond_angles_degrees": [124.8], "iao_charge": -0.19}, {"atom": "Si130", "bonds_angstrom": {"H290": 1.465, "O282": 1.601, "O189": 1.637, "O167": 1.646}, "bond_angles_degrees": [100.8, 105.1, 106.2, 109.5, 111.9, 123.0], "iao_charge": 1.59, "iao_charge_in_the_clean_stack": 1.79}, {"atom": "O236", "bonds_angstrom": {"Hf198": 1.963, "Hf183": 1.983}, "bond_angles_degrees": [144.9], "iao_charge": -0.77, "iao_charge_in_the_clean_stack": -0.88}, {"atom": "O248", "bonds_angstrom": {"Hf279": 1.916, "Hf198": 2.0}, "bond_angles_degrees": [111.3], "iao_charge": -0.73, "iao_charge_in_the_clean_stack": -0.76}, {"atom": "Hf252", "bonds_angstrom": {"O177": 1.991, "O261": 2.006, "O226": 2.014, "O227": 2.101, "O168": 2.149}, "iao_charge": 1.66, "iao_charge_in_the_clean_stack": 1.65}], "new_bonds_angstrom": {"Si130–H290": 1.46, "Hf134–O166": 2.66, "Hf183–O236": 1.98, "Hf198–H290": 2.36}, "broken_bonds_angstrom": {"Si130–O236": 2.76, "O248–Hf252": 3.1}, "largest_move_of_a_host_atom_angstrom": {"within 5 Å": 1.35, "beyond": 0.35}, "included_correction_for_periodic_images_eV": -0.15, "near_atoms_angstrom": {"Si13": [0.39, 1.31, 1.11], "Si5": [2.28, 0.41, -0.11], "H114": [-0.63, -2.33, -1.21], "Si18": [-0.98, 0.0, 2.57], "O110": [-2.4, 1.36, -0.38], "Si2": [-1.32, 2.5, 0.04], "O115": [2.29, -0.23, -1.66], "Si10": [-2.41, -1.37, 1.3], "Si4": [-1.25, -2.91, 0.0], "Si1": [-3.5, 0.21, -0.02], "Si14": [3.01, -1.34, 1.3], "O112": [-0.83, 3.22, -1.3], "Si21": [1.61, 2.7, 2.58], "Si23": [1.62, -2.66, 2.65], "O111": [-3.95, -0.46, -1.43], "Si29": [0.27, -1.34, 4.01], "O167": [-1.67, -0.63, -5.09], "H290": [0.48, 0.13, -6.05], "O189": [0.38, -2.25, -5.83], "Si130": [-0.51, -0.94, -6.21], "O236": [-1.21, 1.56, -7.15], "Hf198": [0.68, 2.02, -7.45], "O282": [-1.21, -1.27, -7.62], "O261": [4.18, -1.44, -6.54], "O248": [1.65, 0.41, -8.15], "Hf183": [-3.08, 1.93, -7.71], "O168": [2.03, -2.41, -8.06], "Hf252": [3.97, -1.6, -8.52], "Hf279": [1.77, 0.44, -10.06], "O177": [-5.01, -1.28, -9.01], "O226": [3.81, -0.04, -9.78], "O227": [3.8, -3.36, -9.66]}}, "higher_forms_without_the_electronic_search": {"r²SCAN": [{"eV_higher": 0.2, "net_spin_moment_mu_B": 0, "new_bonds_angstrom": {"Hf183–H290": 1.83}}, {"eV_higher": 0.41, "net_spin_moment_mu_B": 0, "new_bonds_angstrom": {"Si13–H290": 1.56}, "broken_bonds_angstrom": {"Si13–Si21": 2.68}}, {"eV_higher": 0.44, "net_spin_moment_mu_B": 0, "new_bonds_angstrom": {"Si286–H290": 1.48}}, {"eV_higher": 0.59, "net_spin_moment_mu_B": 0, "new_bonds_angstrom": {"Hf134–O166": 2.09, "O171–Hf250": 2.67, "Si203–H290": 1.48}, "broken_bonds_angstrom": {"O166–Si203": 2.93}}, {"eV_higher": 0.74, "net_spin_moment_mu_B": 0, "new_bonds_angstrom": {"Hf198–H290": 1.87}}, {"eV_higher": 0.95, "net_spin_moment_mu_B": 0, "new_bonds_angstrom": {"Si247–H290": 1.51}}, {"eV_higher": 1.43, "net_spin_moment_mu_B": 0, "new_bonds_angstrom": {"Hf198–H290": 2.04, "Si287–H290": 1.7}}]}}], "agreement_of_the_functionals": {"formation_energies_of_one_sign": "2 of 3"}, "run_times": ["r²SCAN relaxation in our DFT code (289 atoms): 183 s on 16 vCPUs (AMD EPYC).", "search of the defect's forms with the learned potential PET-MAD, 2 runs (290 atoms): 701 to 716 s each on 16 vCPUs (AMD EPYC, Intel Xeon).", "r²SCAN single point with a search for lower states in our DFT code (289 atoms): 187 s on 32 vCPUs (AMD EPYC).", "r²SCAN rough single points on the proposed forms in our DFT code, 6 runs (290 atoms): 245 to 336 s each on 16 vCPUs (AMD EPYC 9755, Intel Xeon 6975P-C).", "r²SCAN relaxation in our DFT code, 23 runs (289 to 290 atoms): 15 to 79 s each on one H100.", "relaxations with a learned potential, and not DFT, 6 runs (290 atoms): 8 to 16 s each on one shared H100.", "r²SCAN single point with a search for lower states in our DFT code, 3 runs (290 atoms): 19 to 22 s each on one H100.", "HSE06 relaxation in our DFT code (289 atoms): 627 s on 32 vCPUs (AMD EPYC).", "HSE06 single point with a search for lower states in our DFT code (289 atoms): 73 s on one H200.", "HSE06 relaxation in our DFT code, 6 runs (290 to 579 atoms): 28 to 147 s each on one H100.", "HSE06 single point with a search for lower states in our DFT code, 5 runs (290 atoms): 69 to 94 s each on one H100.", "HISS single point with a search for lower states in our DFT code, 3 runs (290 atoms): 83 to 95 s each on one H100.", "HISS single point with a search for lower states in our DFT code (289 atoms): 122 s on one H200.", "TASK single point with a search for lower states in our DFT code, 3 runs (290 atoms): 20 s each on one H100.", "TASK single point with a search for lower states in our DFT code (289 atoms): 224 s on 32 vCPUs (AMD EPYC).", "HSE06 relaxation in our DFT code (578 atoms): 91 s on one H200."]}